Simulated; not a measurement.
{"formula": "RuO(SO4)", "space_group": "C2/c", "property": "Mössbauer parameters", "of": {"nucleus": "99Ru"}, "method": {"name": "r²SCAN", "program": "dft", "known_error": "In our tests its isomer shifts missed 11 measured ones by 0.06 mm/s on average, of a range of 1.9."}, "notes": ["The parameters are for atoms at rest. Velocities are for the γ ray of 89.4 keV. The coupling is eQVzz, for the excited level's tabulated quadrupole moment Q of +231 mb (Stone, IAEA, INDC(NDS)-0833, 2021).", "The hyperfine field rests on the calculated magnetic order, leaves out its orbital and dipolar parts, which can be as large, and isn't given as a value. In our tests on two oxides, with parallel spins, it was 0.9 and 2.9 times the measured one.", "The isomer shift is against Ru metal, from the density at the nucleus by a straight line that is fitted to the measured shifts of 11 sites. Four of those are complex ions, which we calculated in salts of our own choice. We haven't compared this nucleus's calculated couplings with measured ones.", "The gradients are those of the magnetic state, whose order, uneven filling of the orbitals or slight distortion can give a site a gradient or an asymmetry that the structure's symmetry forbids.", "The gradient at Ru depends on how its open d shell is filled, which spin–orbit coupling, left out here, can change. In our tests on four salts of Fe with nearly degenerate d orbitals, the splittings were mostly 1.6 to 3 times too large.", "Where the asymmetry is near 1, the signs and Vzz's axis say little.", "The remaining notes are on the crystal's structure and ground state.", "r²SCAN can choose the wrong magnetic order, or give one to a crystal that really has none."], "caution": "The crystal's structure or ground state is in some doubt; see the notes after the results.", "values": {"sites": {"Ru": {"isomer_shift_mm_per_s": -0.41, "quadrupole_coupling_mm_per_s": 0.45, "Vzz_1e21_V_per_m2": 5.84, "asymmetry": 0.97, "Vzz_axis": "at 84° to its shortest bond (to O)", "contact_hyperfine_field_T": null}}}, "structure": {"cell": {"a": 7.299, "b": 7.083, "c": 7.156, "beta": 119.5}, "sites": [["Ru", "4a", 0, 0, 0], ["S", "4e", 0, 0.3949, 0.25], ["O", "4e", 0, 0.9433, 0.25], ["O", "8f", 0.0139, 0.2803, 0.4292], ["O", "8f", 0.1807, 0.4734, 0.8326]], "relaxed_in": "r²SCAN", "starting_structure": "a calculated one from the Alexandria database"}, "ground_state": {"method": "r²SCAN", "program": "dft", "energy_above_hull_meV_per_atom": 9, "magnetic_order": "antiferromagnetic"}, "notes_on_the_results": {"notes": ["At Ru the calculation gives a contact hyperfine field of size 19.5 T.", "By Löwdin's projections, Ru's d orbitals hold 6.20 electrons, and dxy + dx²−y² − (dxz + dyz)/2 − dz² is −0.20, with z along the axis of Vzz. These counts move charge from anions to cations, so they compare only between sites with like neighbours, and to about 0.03 electron. A positive imbalance makes Vzz more positive, but uneven p orbitals, which aren't counted, often outweigh it.", "The remaining notes are on the crystal's structure and ground state.", "The crystal lies 9 meV per atom above another structure of this formula, one from our own calculations in space group C2/c too but with its atoms arranged differently.", "Without a U, the gap in r²SCAN of a compound with moments on an open d shell can be several times too narrow.", "The ground state leaves out spin–orbit coupling, which is strong on Ru, and can change or remove the moments, and with them the order and any gap."]}, "run_times": {"this_property": ["r²SCAN single point with electric field gradients (28 atoms, 120 k-points, spin-polarised): 23 s on 16 vCPUs (AMD EPYC).", "r²SCAN single point (28 atoms, 120 k-points, spin-polarised): 33 s on 16 vCPUs (AMD EPYC).", "Together these used 15 vCPU-minutes."]}}